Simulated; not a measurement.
{"formula": "AsTe", "space_group": "I4/mmm", "property": "electric field gradients and quadrupole couplings", "method": {"name": "r²SCAN+rVV10", "program": "dft", "known_error": "In our tests on 74 crystals, 83 quadrupole couplings of various elements lay typically 10% from the measured ones, and within 25% four times in five, though small ones can be far off."}, "notes": ["The gradients are for atoms at rest. Vzz is the tensor's principal value of largest size. A coupling is the size of eQVzz/h, for the isotope's tabulated quadrupole moment Q (Stone, IAEA, INDC(NDS)-0833, 2021).", "Spin–orbit coupling is left out, which can move the gradients at and beside Te. In our tests it moved some heavy elements' by next to nothing, and Bi's in Bi₂Se₃ by over half."], "caution": "Some of these results are doubtful; see the notes after them.", "values": {"sites": {"As": {"Vzz_1e21_V_per_m2": -6.88, "asymmetry": 0.0, "Vzz_axis": "along c (towards a neighbouring As)", "isotope": "75As", "quadrupole_coupling_size_MHz": 51.8, "highest_NQR_line_MHz": 25.9}, "Te": {"Vzz_1e21_V_per_m2": 5.26, "asymmetry": 0.0}}}, "structure": {"cell": {"a": 5.911, "c": 6.17}, "sites": [["As", "4e", 0, 0, 0.1997], ["Te", "4d", 0, 0.5, 0.25]], "relaxed_in": "r²SCAN+rVV10", "starting_structure": "a calculated one from the Alexandria database"}, "ground_state": {"method": "r²SCAN+rVV10", "program": "dft", "energy_above_hull_meV_per_atom": 114, "magnetic_order": "none"}, "notes_on_the_results": {"notes": ["By Löwdin's projections, As's p orbital along the axis of Vzz holds 1.08 electrons, and the two across it 1.07 each on average. These counts move charge from anions to cations, so they compare only between sites with like neighbours, and to about 0.03 electron. In our tests an imbalance of under 0.2 electron followed the gradient poorly.", "At Te, a coarser mesh of k-points may change the gradient by up to a quarter, or by 0.04 × 10²¹ V/m² where it is small.", "The remaining notes are on the crystal's structure and ground state.", "Another structure of this formula, one built by analogy with a form of SbTe, in space group P-3m1, whose strongest bonds, judged by their lengths, form layers, lies 77 meV per atom below the crystal."]}, "run_times": {"this_property": ["r²SCAN+rVV10 single point with electric field gradients, 2 runs (4 atoms): 12 s (16×16×16 k-mesh) and 13 s (22×22×22 k-mesh) on 16 vCPUs (Intel Xeon).", "r²SCAN+rVV10 single point (4 atoms, 1,944 k-points): 31 s on 4 vCPUs (Intel Xeon).", "Together these used 8.7 vCPU-minutes."]}}